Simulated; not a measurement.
{"formula": "LaInO3", "space_group": "P6_3/mmc", "property": "Bader charges", "method": {"name": "r²SCAN, with Bader's analysis of the density", "program": "our DFT code", "known_error": "In our tests on over 100 crystals, our DFT code's and VASP's mean charges of an element differed by 0.01 e in the median, and by about 0.3 e at most, in perchlorates, where our DFT code's match a calculation with all the electrons."}, "notes": ["A Bader charge is not an oxidation state: in a salt it's usually smaller, and in an alloy it also counts how the atoms share the space.", "Our own script averages the atoms' charges, and gives any maximum of the density on a bond between two like atoms of a non-metal or metalloid to those atoms.", "The remaining notes are on the crystal's structure and ground state.", "The gap in r²SCAN is typically 20 to 30% too narrow, by our tests."], "values": {"mean_charges_e": {"La": 2.16, "In": 1.88, "O": -1.35}, "mean_basin_volumes_Å3": {"La": 18.3, "In": 14.4, "O": 15.3}}, "structure": {"cell": {"a": 3.837, "c": 12.318}, "sites": [["La", "2a", 0, 0, 0], ["In", "2c", "1/3", "2/3", 0.25], ["O", "2b", 0, 0, 0.25], ["O", "4f", "1/3", "2/3", 0.0818]], "relaxed_in": "r²SCAN", "starting_structure": "a calculated one from the Alexandria database"}, "ground_state": {"method": "r²SCAN", "program": "our DFT code", "energy_above_hull_meV_per_atom": 30, "magnetic_order": "none"}, "notes_on_the_results": {"notes": ["The remaining notes are on the crystal's structure and ground state.", "The crystal lies 30 meV per atom above another structure of this formula, a measured one (COD 2013696) in space group Pnma."]}, "run_times": {"this_property": ["Our DFT code, r²SCAN single point with Bader charges (10 atoms, 300 k-points): 6 s on 4 vCPUs (AMD EPYC)."]}}